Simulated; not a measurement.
{"material": "amorphous SiO₂/largely crystalline HfO₂ with an oxide layer of 75% Ge and 25% Dy", "family": "dipole layers between amorphous silica and largely crystalline hafnia", "design": {"dopant": "Dy", "codopant": "Ge", "share": 75}, "added_cations_1e14_per_cm2": {"Dy": 1.81, "Ge": 5.44}, "method": "Learned potentials made this structure. NEP89 quenched the two films, and PET-MAD relaxed them, and then, with every mass set to 25 u, melted the middle of the stack at 5000 K, held it at 3200 K for 4.5 ps, cooled it to 1400 K in 9 ps and then to 100 K, and relaxed it. r²SCAN in our DFT code at 500 eV (PAW, Γ point, dipole correction) then relaxed it for up to 12 steps, towards 0.12 eV/Å. Atoms tagged 0 stayed where the potentials put them, and those tagged 2 moved as one body. The undoped stacks' and crystalline oxides' values were calculated beforehand in our DFT code, with the same PAW files. A threshold shift is the vacuum step of a blank, which is the same stack with a layer of HfO₂, less this stack's. The learned potential is poor for open 4f shells, so it melted Y in place of Dy, and only the DFT relaxation tells the two apart. There Dy is trivalent, with its 4f electrons held in the core, so their levels are left out of the gap.", "check_against_measurements": "This method missed its check: for six elements, differences between mean shifts were 0.32 V off, where 0.25 was allowed and predicting no change gives 0.44. That supports a large change's direction, and not its size. The other quantities are unchecked. Measured with Dy alone, in other stacks: about −0.25 V from a 1 nm cap, of which an unknown share reached the interface (Van Elshocht et al., Journal of Vacuum Science and Technology B 27, 209, 2009). No measured shift was compared for Ge.", "limits": "There is no silicon channel, gate metal or fixed charge, and the layer was put at the interface by hand. The potentials have no explicit long-range electrostatics. PET-MAD's energies favour large dipoles more than r²SCAN's do, so it probably exaggerates differences between layers. The slab's free faces can set its gap. The melt's height is fixed by an assumed volume for each oxide, which the added thickness mostly repeats.", "note": "This is one small glass. Its step scatters from glass to glass by 0.6 to 1.2 V, depending on the layer, so only the mean of many is a prediction. A state's shares are as our DFT code divides it among the atoms, and another division would give other shares.", "caution": "Some of these results are doubtful; see the notes after them.", "zero_of_the_shifts": "The blank only adds HfO₂ to HfO₂, which should shift nothing, yet its vacuum step lies 0.26 ± 0.05 V from that of the stack with no layer, for an unknown cause. So the zero of these shifts is unsure by about that much, and those from the blank were mostly more negative than the measured ones. This layer's mean shift is negative from the blank and positive from the stack with no layer, so the calculation doesn't show which way it moves a threshold.", "threshold_shift_of_all_cells_V": {"mean": -0.14, "standard_error": 0.072, "cells": 127, "mean_from_the_stack_with_no_layer": 0.128}, "r2SCAN": {"vacuum_step_hafnia_less_silica_eV": -3.444, "slab_gap_eV": 2.934, "highest_filled_state_shares": {"O": 0.94, "Si": 0.04, "Hf": 0.0, "Ge": 0.0, "Dy": 0.01}, "lowest_empty_state_shares": {"O": 0.46, "Si": 0.0, "Hf": 0.42, "Ge": 0.11, "Dy": 0.0}, "threshold_shift_V": 1.784, "largest_force_left_eV_per_angstrom": 0.101, "dopants": {"Dy": {"effective_coordination_number": 4.35, "oxygen_bond_angstrom": 2.205, "share_of_its_oxygens_on_Si": 0.4, "share_of_its_oxygens_on_Hf": 0.3}, "Ge": {"effective_coordination_number": 3.75, "oxygen_bond_angstrom": 1.771, "share_of_its_oxygens_on_Si": 0.1, "share_of_its_oxygens_on_Hf": 0.62}}, "Si_O_Si_bridges": 45, "oxygens_on_one_Si": 6, "O_O_bonds": 0}, "structure_from_the_learned_potentials": {"cell_angstrom": [10.5, 10.5, 29.0], "elements": "O O O O O O Si O O O O Si O Si O O O O O O Si Si O O O Si O O Si Si O O Si O O O Si Si O O O Si O Si O Si O O O O O Si Si Si O O Si Si O Si O Si O Si O O O Si O O O Si O Hf Hf O O Hf O Hf Hf O O Hf O O Hf O O O O O Hf Hf Hf O O O O O O Hf O Hf O O O Hf O Hf O Hf Hf Hf O O Hf O O O O O O Hf O O O O O O O O Hf O O O Hf Hf O O Hf Hf O O O Ge O Ge O Ge O O Ge Dy O O O O O O Ge O O Ge O O Dy", "tags": "01110010100100101010101110010100001011001011010001100111001001001101110112221122112222222111111122212222122211122111112121111222112112212122211111111111111111111111111", "positions_angstrom": [[5.513, 0.102, 5.446], [9.824, 0.732, 9.836], [8.246, 6.988, 12.082], [6.709, 7.418, 10.05], [1.048, 9.253, 6.209], [4.401, 6.578, 8.334], [4.323, 3.553, 9.561], [0.268, 1.223, 5.404], [2.902, 1.463, 12.755], [9.171, 1.807, 7.391], [7.974, 6.078, 5.276], [4.326, 2.068, 12.173], [6.774, 4.021, 6.255], [9.333, 6.546, 8.018], [7.865, 10.41, 12.381], [2.059, 8.61, 8.523], [9.384, 8.89, 10.744], [5.366, 3.629, 8.336], [9.223, 6.628, 9.609], [2.837, 3.448, 8.896], [5.239, 7.671, 9.298], [8.251, 4.642, 6.055], [4.649, 4.844, 10.514], [6.876, 7.937, 14.176], [1.435, 2.704, 16.649], [6.03, 10.327, 8.46], [4.247, 4.987, 6.292], [6.361, 0.074, 10.048], [10.263, 1.562, 8.543], [2.368, 8.507, 10.102], [8.074, 7.434, 7.463], [4.642, 2.486, 6.037], [9.298, 1.867, 5.77], [9.106, 3.44, 5.333], [0.208, 0.461, 12.353], [2.879, 0.58, 5.945], [6.418, 10.381, 11.72], [1.581, 5.893, 11.628], [4.71, 0.629, 7.919], [7.489, 8.835, 5.35], [4.66, 3.557, 12.799], [4.408, 0.924, 6.329], [1.697, 7.392, 11.037], [1.295, 1.755, 12.562], [7.22, 0.104, 7.406], [4.473, 5.041, 12.128], [5.75, 8.758, 8.222], [9.016, 5.047, 7.444], [2.831, 7.26, 6.388], [1.331, 2.625, 11.194], [1.518, 9.82, 10.591], [1.318, 0.357, 6.325], [1.547, 7.996, 7.115], [1.467, 3.518, 9.828], [2.968, 5.524, 12.395], [1.383, 5.049, 10.255], [7.268, 7.373, 6.03], [4.265, 6.544, 6.712], [5.723, 8.934, 12.076], [5.257, 3.793, 6.724], [1.049, 0.831, 7.862], [5.576, 7.777, 13.17], [5.643, 7.14, 6.07], [7.098, 10.354, 5.794], [4.351, 2.27, 10.552], [4.0, 8.299, 10.207], [0.276, 7.023, 7.398], [10.432, 10.145, 10.88], [5.477, 6.207, 12.667], [0.223, 3.061, 8.937], [8.124, 0.929, 5.132], [8.32, 7.552, 10.614], [6.211, 3.724, 16.302], [0.431, 1.911, 23.437], [0.432, 7.166, 23.435], [5.684, 3.064, 23.858], [2.442, 8.598, 16.252], [6.98, 7.374, 16.078], [9.186, 8.315, 23.86], [9.183, 9.75, 22.331], [0.388, 0.723, 19.783], [7.207, 7.375, 18.186], [2.177, 8.313, 23.861], [7.431, 7.167, 23.44], [7.431, 0.661, 21.85], [3.931, 0.661, 21.848], [2.182, 4.5, 22.338], [5.682, 8.315, 23.868], [9.182, 5.873, 23.809], [5.675, 4.778, 20.038], [7.627, 4.404, 18.404], [5.729, 10.094, 20.189], [5.557, 8.704, 18.691], [2.248, 8.783, 18.447], [7.355, 0.954, 19.736], [3.934, 2.282, 18.113], [7.435, 3.388, 22.044], [3.932, 5.912, 21.853], [0.435, 5.904, 21.856], [5.678, 7.258, 20.136], [0.433, 3.378, 22.046], [3.931, 7.163, 23.44], [5.679, 0.623, 23.805], [2.181, 9.748, 22.33], [9.25, 2.069, 19.241], [0.432, 8.628, 22.037], [2.185, 5.871, 23.81], [5.683, 4.504, 22.334], [0.425, 9.92, 18.25], [3.911, 1.02, 19.723], [9.272, 7.23, 19.66], [5.681, 9.752, 22.336], [9.186, 4.502, 22.337], [7.402, 6.037, 19.753], [3.93, 7.556, 18.316], [9.214, 4.729, 20.232], [5.615, 3.455, 18.212], [5.704, 2.141, 19.99], [2.18, 3.06, 23.866], [9.204, 3.178, 16.569], [3.932, 3.386, 22.049], [1.938, 2.051, 19.616], [2.207, 4.756, 20.132], [3.936, 6.084, 19.726], [8.137, 5.765, 15.826], [9.181, 0.621, 23.804], [3.933, 8.635, 22.051], [0.431, 0.654, 21.852], [3.908, 4.778, 18.136], [6.625, 1.586, 17.803], [7.431, 5.914, 21.856], [9.16, 10.1, 20.208], [9.232, 8.704, 18.229], [9.182, 3.063, 23.863], [5.68, 5.873, 23.808], [5.821, 9.252, 16.671], [7.432, 1.917, 23.433], [0.429, 6.02, 19.757], [7.431, 8.635, 22.049], [2.18, 0.618, 23.802], [3.931, 1.913, 23.434], [2.284, 3.514, 18.243], [2.126, 10.049, 20.202], [0.462, 7.429, 17.577], [2.004, 7.3, 19.822], [7.775, 3.992, 15.612], [10.199, 0.576, 15.515], [9.247, 3.666, 18.423], [8.343, 3.863, 14.019], [0.987, 7.483, 15.842], [4.147, 8.057, 13.962], [7.423, 0.635, 15.19], [6.873, 0.192, 16.701], [9.144, 5.922, 13.609], [5.48, 1.0, 12.45], [0.415, 5.624, 12.642], [3.887, 10.042, 18.404], [5.09, 6.669, 16.106], [8.574, 8.689, 16.351], [2.226, 6.248, 15.474], [3.641, 7.352, 15.47], [0.75, 2.574, 13.878], [0.323, 4.517, 18.315], [0.217, 2.18, 15.524], [10.337, 7.776, 14.619], [7.584, 9.985, 18.314], [8.906, 9.88, 14.191]]}, "structure_after_r2SCAN": {"cell_angstrom": [10.5, 10.5, 29.0], "elements": "O O O O O O Si O O O O Si O Si O O O O O O Si Si O O O Si O O Si Si O O Si O O O Si Si O O O Si O Si O Si O O O O O Si Si Si O O Si Si O Si O Si O Si O O O Si O O O Si O Hf Hf O O Hf O Hf Hf O O Hf O O Hf O O O O O Hf Hf Hf O O O O O O Hf O Hf O O O Hf O Hf O Hf Hf Hf O O Hf O O O O O O Hf O O O O O O O O Hf O O O Hf Hf O O Hf Hf O O O Ge O Ge O Ge O O Ge Dy O O O O O O Ge O O Ge O O Dy", "tags": "01110010100100101010101110010100001011001011010001100111001001001101110112221122112222222111111122212222122211122111112121111222112112212122211111111111111111111111111", "positions_angstrom": [[5.513, 0.102, 5.446], [9.803, 0.728, 9.82], [8.245, 7.085, 12.114], [6.694, 7.45, 10.084], [1.048, 9.253, 6.209], [4.401, 6.578, 8.334], [4.319, 3.547, 9.547], [0.268, 1.223, 5.404], [2.848, 1.492, 12.752], [9.171, 1.807, 7.391], [7.974, 6.078, 5.276], [4.274, 2.09, 12.17], [6.774, 4.021, 6.255], [9.333, 6.546, 8.018], [7.776, 10.346, 12.313], [2.059, 8.61, 8.523], [9.396, 8.902, 10.738], [5.366, 3.629, 8.336], [9.198, 6.628, 9.618], [2.837, 3.448, 8.896], [5.23, 7.672, 9.288], [8.251, 4.642, 6.055], [4.634, 4.841, 10.502], [6.701, 7.97, 14.121], [1.108, 2.449, 16.631], [6.03, 10.327, 8.46], [4.247, 4.987, 6.292], [6.307, 0.093, 10.048], [10.263, 1.562, 8.543], [2.357, 8.512, 10.095], [8.074, 7.434, 7.463], [4.642, 2.486, 6.037], [9.298, 1.867, 5.77], [9.106, 3.44, 5.333], [0.198, 0.495, 12.288], [2.879, 0.58, 5.945], [6.317, 10.397, 11.694], [1.533, 5.898, 11.539], [4.71, 0.629, 7.919], [7.489, 8.835, 5.35], [4.59, 3.58, 12.807], [4.408, 0.924, 6.329], [1.648, 7.431, 11.057], [1.249, 1.784, 12.508], [7.22, 0.104, 7.406], [4.406, 5.043, 12.095], [5.75, 8.758, 8.222], [9.016, 5.047, 7.444], [2.831, 7.26, 6.388], [1.325, 2.728, 11.198], [1.534, 9.844, 10.578], [1.318, 0.357, 6.325], [1.547, 7.996, 7.115], [1.459, 3.555, 9.785], [2.901, 5.531, 12.344], [1.389, 5.112, 10.132], [7.268, 7.373, 6.03], [4.265, 6.544, 6.712], [5.55, 8.988, 12.06], [5.257, 3.793, 6.724], [1.049, 0.831, 7.862], [5.412, 7.8, 13.106], [5.643, 7.14, 6.07], [7.098, 10.354, 5.794], [4.329, 2.278, 10.557], [3.981, 8.27, 10.203], [0.276, 7.023, 7.398], [10.444, 10.155, 10.846], [5.398, 6.222, 12.639], [0.208, 3.065, 8.933], [8.124, 0.929, 5.132], [8.313, 7.584, 10.607], [5.98, 3.552, 16.106], [0.169, 1.822, 23.252], [0.17, 7.077, 23.251], [5.422, 2.975, 23.674], [2.205, 8.431, 16.118], [6.804, 7.194, 15.931], [8.923, 8.226, 23.675], [8.92, 9.662, 22.147], [0.142, 0.618, 19.593], [6.973, 7.249, 18.031], [1.914, 8.224, 23.677], [7.169, 7.078, 23.256], [7.169, 0.572, 21.666], [3.669, 0.572, 21.664], [1.92, 4.411, 22.154], [5.42, 8.226, 23.683], [8.92, 5.784, 23.624], [5.417, 4.669, 19.864], [7.367, 4.268, 18.239], [5.495, 9.987, 20.002], [5.308, 8.579, 18.513], [2.004, 8.656, 18.298], [7.105, 0.853, 19.546], [3.669, 2.164, 17.942], [7.173, 3.299, 21.859], [3.67, 5.824, 21.669], [0.173, 5.815, 21.671], [5.422, 7.145, 19.964], [0.171, 3.289, 21.862], [3.669, 7.075, 23.255], [5.417, 0.534, 23.621], [1.918, 9.66, 22.146], [9.001, 1.96, 19.051], [0.169, 8.539, 21.852], [1.922, 5.782, 23.625], [5.421, 4.415, 22.15], [0.186, 9.784, 18.088], [3.676, 0.909, 19.537], [9.012, 7.126, 19.528], [5.419, 9.663, 22.152], [8.923, 4.413, 22.153], [7.155, 5.908, 19.579], [3.684, 7.431, 18.138], [8.958, 4.636, 20.059], [5.349, 3.341, 18.0], [5.457, 2.048, 19.816], [1.918, 2.971, 23.682], [8.94, 3.014, 16.377], [3.67, 3.298, 21.865], [1.707, 1.938, 19.495], [1.937, 4.644, 19.948], [3.677, 5.968, 19.54], [7.902, 5.568, 15.62], [8.918, 0.532, 23.619], [3.67, 8.546, 21.866], [0.169, 0.565, 21.668], [3.648, 4.655, 17.961], [6.29, 1.422, 17.643], [7.168, 5.825, 21.671], [8.916, 10.005, 20.04], [8.992, 8.582, 18.087], [8.92, 2.974, 23.679], [5.418, 5.784, 23.624], [5.61, 9.113, 16.524], [7.17, 1.828, 23.248], [0.166, 5.925, 19.548], [7.169, 8.546, 21.865], [1.918, 0.53, 23.618], [3.668, 1.824, 23.25], [2.021, 3.381, 18.105], [1.868, 9.939, 20.03], [0.26, 7.238, 17.492], [1.774, 7.187, 19.686], [7.528, 3.802, 15.365], [10.031, 0.374, 15.304], [8.989, 3.531, 18.177], [8.125, 3.668, 13.789], [0.8, 7.267, 15.746], [3.966, 8.022, 13.895], [7.29, 0.486, 15.057], [6.635, 0.065, 16.522], [9.056, 5.707, 13.43], [5.437, 1.034, 12.466], [0.348, 5.511, 12.503], [3.64, 9.916, 18.242], [4.909, 6.526, 15.973], [8.397, 8.499, 16.224], [2.071, 6.069, 15.382], [3.455, 7.217, 15.346], [0.647, 2.563, 13.845], [0.05, 4.405, 18.124], [-0.001, 1.986, 15.373], [10.132, 7.509, 14.539], [7.392, 9.899, 18.125], [8.708, 9.606, 14.055]]}, "notes_on_the_results": {"known_limit": "Where our DFT code holds a lanthanide's 4f shell in the core, it uses pslibrary's PAW files with an added f projector. That projector was set by agreement with VASP, so a repeat in VASP isn't wholly independent. "}, "run_times": ["melt and quench of 2 cells with the learned potential PET-MAD, 64 runs (167 atoms): 2,056 to 4,812 s each on 4 vCPUs (AMD EPYC, Intel Xeon).", "r²SCAN relaxation in our DFT code, 127 runs (167 atoms): 103 to 2,742 s each on 16 vCPUs (AMD EPYC, Intel Xeon).", "HSE06 single point in our DFT code, 4 runs (167 atoms): 572 to 2,752 s each on 16 vCPUs (AMD EPYC, Intel Xeon)."]}